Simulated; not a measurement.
{"formula": "Sr3MnSn2O9", "space_group": "P-3m1", "property": "dielectric response", "method": {"name": "r²SCAN+U (U = 1.7 eV on Mn) finite displacements for the vibrations and the Born charges, by forces and Berry phases, and HSE06 perturbation theory for the electronic permittivity, at 0 K, in its magnetic order and averaged over that order's domains", "program": "dft", "known_error": "In our tests of this method on magnetic insulators in which HSE06 gave a value, most of them with a U, the electronic permittivity was typically 5% from the measured one (12 crystals, whose mean errors reached 10%), and the static one typically 7% (15, many measured at room temperature, whose mean errors reached 21%)."}, "notes": ["Perturbation theory here doesn't take r²SCAN with spin, so the electronic permittivity is HSE06's, on the same structure.", "The indices and the reflectance, at normal incidence, hold well below the gap and above the vibrations, and the polarisability is by Clausius and Mossotti's relation. A single permittivity is a mean over directions, and the single index and the reflectance follow from the mean electronic permittivity. The principal indices are listed lowest first, and the birefringence is their spread.", "Tensors have x along a and y in the plane of a and b, and a Born tensor is that of the atom at its site's listed position, with a row for each direction of the field. An element's sites are numbered in the structure's order.", "The listed frequencies are harmonic, at Γ and transverse, with each degenerate set given once, and a negative one is imaginary. Stability away from Γ wasn't calculated.", "The values leave out spin–orbit coupling.", "The remaining notes are on the crystal's structure and ground state.", "In our tests on oxides, the gap in r²SCAN with a U missed measured ones by 0.5 eV on average, and was about as often too wide as too narrow.", "r²SCAN+U can choose the wrong magnetic order, or give one to a crystal that really has none."], "values": {"static_permittivity": null, "electronic_permittivity": 4.51, "ionic_permittivity": null, "refractive_index": 2.12, "principal_refractive_indices": [2.113, 2.13, 2.13], "birefringence": 0.017, "reflectance_below_the_gap": 0.13, "electronic_polarisability_Å3_per_formula_unit": 24.2, "static_permittivity_tensor": null, "electronic_permittivity_tensor": [[4.54, 0, 0], [0, 4.54, 0], [0, 0, 4.46]], "born_charges_e": [{"site": "Sr1", "mean": 2.58, "tensor": [[2.4, 0, 0], [0, 2.4, 0], [0, 0, 2.93]]}, {"site": "Sr2", "mean": 2.52, "tensor": [[2.62, 0, 0], [0, 2.62, 0], [0, 0, 2.33]]}, {"site": "Mn", "mean": 4.64, "tensor": [[4.91, 0, 0], [0, 4.91, 0], [0, 0, 4.11]]}, {"site": "Sn", "mean": 4.89, "tensor": [[4.83, 0, 0], [0, 4.83, 0], [0, 0, 5.0]]}, {"site": "O1", "mean": -2.36, "tensor": [[-1.93, 0, 0], [0, -2.56, -0.49], [0, -0.82, -2.59]]}, {"site": "O2", "mean": -2.49, "tensor": [[-3.08, 0.88, -1.18], [0.88, -2.07, 0.68], [-1.0, 0.58, -2.32]]}], "infrared_active_frequencies_cm-1": [58, 99, 114, 124, 127, 222, 245, 251, 320, 327, 381, 418, 534, 653, 692, 841], "permittivity_that_each_adds": null, "other_optical_frequencies_cm-1": [-57, -14, 46, 109, 119, 224, 266, 271, 363, 396, 604, 791], "highest_polar_longitudinal_frequency_cm-1": 849}, "structure": {"cell": {"a": 5.617, "c": 6.883}, "sites": [["Sr", "1a", 0, 0, 0], ["Sr", "2d", "1/3", "2/3", 0.3381], ["Mn", "1b", 0, 0, 0.5], ["Sn", "2d", "1/3", "2/3", 0.8263], ["O", "3e", 0.5, 0, 0], ["O", "6i", 0.1606, 0.8394, 0.6588]], "relaxed_in": "r²SCAN+U (U = 1.7 eV on Mn)", "starting_structure": "a calculated one from the Alexandria database"}, "ground_state": {"method": "r²SCAN+U", "program": "dft", "energy_above_hull_meV_per_atom": 42, "magnetic_order": "antiferromagnetic"}, "notes_on_the_results": {"notes": ["The static permittivity is too unsure to count as a result. A vibration at Γ is imaginary, at 57i cm⁻¹, so in r²SCAN+U the crystal would distort, unless zero-point motion or heat holds it. The ions' response holds only at a minimum. Moving the atoms along the vibration at 57i cm⁻¹ would lower the space group to P-3. As calculated, the static permittivity would be 38.1 in the plane of a and b and 24.7 along c, with a mean of 33.6.", "The lowest optical vibration's kinetic energy is 100% O, and the highest one's 97% O.", "By site, the lowest vibration's kinetic energy is 100% O2.", "The structure's symmetry forbids piezoelectricity.", "For comparison, the crystal was relaxed again and calculated wholly in PBEsol, with a U of 3.9 eV on Mn. Its volume there is 0.3% smaller. Its gap on the k-mesh is then 1.12 eV. That gives a mean electronic permittivity of 5.57 and no firm static one, with the lowest vibration at 105i cm⁻¹. That relaxation, and any run in PBEsol with phonons or Berry phases, count in this record's times, but not in its values."]}, "run_times": {"this_property": ["r²SCAN+U finite-difference Γ-point phonons with their ground state (30 atoms, 48 k-points, spin-polarised): 33 min on 16 vCPUs (Intel Xeon).", "r²SCAN+U single point with Berry-phase polarisation, 28 runs (30 atoms, 75 k-points, spin-polarised): 19 s to 1.9 min each on 16 vCPUs, summing to 28 min.", "HSE06 single point (30 atoms, 18 k-points, spin-polarised): 36 s on 16 vCPUs (AMD EPYC).", "HSE06 DFPT permittivity and Born charges with their ground state (30 atoms, 18 k-points, further k-points of its own for the field's response, spin-polarised): 18 min on 32 vCPUs (Intel Xeon).", "PBEsol+U single point (30 atoms, 24 k-points, spin-polarised): 33 s on 4 vCPUs (Intel Xeon).", "PBEsol+U single point (30 atoms, 96 k-points, spin-polarised): 31 s on 16 vCPUs (Intel Xeon).", "PBEsol+U relaxation (30 atoms, 24 k-points, spin-polarised, 6 steps): 7 s on 16 vCPUs (AMD EPYC).", "PBEsol+U single point with band energies, 3 runs (30 atoms, 96 k-points, spin-polarised): from 41 s (bands at 36 k-points) to 50 s (bands at 70 k-points) on 16 vCPUs (Intel Xeon), summing to 2.2 min.", "PBEsol+U DFPT Γ-point phonons, permittivity and Born charges with their ground state (30 atoms, 72 k-points, further k-points of its own for the field's response, spin-polarised): 5.5 min on 16 vCPUs (Intel Xeon).", "Together these used 28 vCPU-hours."]}}